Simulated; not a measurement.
{"step": "CH3N* → CH3* + N*", "face": "IrAl(110)", "about": "Part of a network of reactions for the thermal atomic layer deposition of IrAl on itself. The slab was cut from the crystal at rev-vdW-DF2's lattice (a = 3.006 Å), and is 6.5 Å thick, with its lowest 50% of atoms held and Al and Ir outermost. In rev-vdW-DF2 it had the lowest surface energy, by only 1 to 3%, of 8 endings of 5 low-index faces that aren't polar, each in its smallest cell, at chemical potentials midway between those of the film's equilibria with its two neighbouring solids. In rev-vdW-DF2's tests of this slab with Cl, CO and an adatom, a finer k-mesh than the energies' moved an energy of adsorption by up to 0.04 eV (2.2%), a wider cell (where the site was the same) by 0.02 eV (1.0%), and more held layers by 0.08 eV (4.1%), where the percentages are of those energies' mean size.", "method": "Plane-wave PAW DFT in our DFT code. rev-vdW-DF2 made the structures and vibrations, from starts that learned potentials proposed, and r²SCAN+rVV10, optB88-vdW and RPBE are single points on those structures. optB88-vdW is close kin to rev-vdW-DF2, so their agreement shows little, and RPBE has no dispersion, so it binds large fragments too weakly. A star marks what is adsorbed. Each fragment is alone in its cell on a clean face, where a film that grows is crowded and rough. Energies are electronic, with no zero-point energy unless they say so. The slab is Al32Ir32, with its lowest 32 atoms held, in a cell of 1.02 nm² by 22.5 Å, with a dipole correction. Its k-mesh is 2×2 shifted for structures and 3×3 for energies, which are extrapolated from a Gaussian smearing of 0.2 eV. Each energy had a search for lower electronic states. rev-vdW-DF2's also tested for a magnet, and the other methods have spin only where it found one. Wavenumbers are with the slab held still, so by the reduced mass the stretch of a bond to one of its atoms is too low, by up to about half where that atom is much the lighter. Reactants and products are each at their lowest found, and apart, from runs that aren't among those timed here. Atoms count as bonded within 1.22 times the sum of their covalent radii plus 0.1 Å, and hollows of different stacking aren't told apart.", "search": "The learned potential PET-MAD began 18 scans and 40 guesses with the bonds half made, and refined the lowest, which it also tried at 24 other places. Another learned potential climbed from 32 copies of the lowest tops. DFT tried 2 of the lowest paths, and a lower one may exist. Moves between sites and conformers are taken to be faster than the step. One calculator jumped between all these structures, which is the likely cause of any warning on its trajectory's energy.", "known_errors": ["Against 15 barriers of small molecules on Ru, Rh, Ir and NiAl, derived from measurements (three are those of functionals that match molecular beams, one of them RPBE), the mean absolute error was 0.41 eV (46% of the mean size) in rev-vdW-DF2, 0.50 (55%) in r²SCAN+rVV10, 0.35 (39%) in optB88-vdW and 0.16 (18%) in RPBE. On average rev-vdW-DF2 put the 7 from the gas 0.56 eV (77%) too low, the 5 splittings on the surface 0.29 eV (31%) too low and the 3 recombinations 0.28 eV (22%) too high. In rev-vdW-DF2, 29 differences between them of over 0.2 eV (0.87 on average) were 58% off, and 86% had the right sign. So rev-vdW-DF2 missed our pass mark (0.2 eV and 25%, with differences under 50% off and 85% right in sign). RPBE met it. Trends between faces are barely tested. No measured case had a halogen, a precursor or a large ligand, or was on Mo or a silicide.", "A random 162 steps were searched again on PET-MAD alone, about three times as hard and from another seed. In rev-vdW-DF2 its top was over 0.1 eV lower (about 14% of a typical barrier) in 24, and that much higher in 11. Only 10 of the lower ones were converged saddles that lead to the products, and those were at most 0.5 eV lower.", "As a test of the program alone, VASP made r²SCAN+rVV10 single points on the same structures for 1099 steps of smaller fragments without spin. Its barriers differed from our DFT code's by a mean 0.004 eV (0.6% of their mean size), and by at most 0.03."], "outcome": "The top is a saddle that was converged on DFT's forces, with a negative curvature along its mode. DFT relaxations from its two sides gave the structures before and after it. Those could stop at 0.05 eV/Å, so either may be a shelf and no true minimum.", "top_above_the_reactants_eV": {"rev-vdW-DF2": 1.94, "r²SCAN+rVV10": 1.96, "optB88-vdW": 1.92, "RPBE": 1.99, "range": "0.07 eV, 4% of their mean size (0.04 eV without RPBE)"}, "reaction_energy_eV": {"rev-vdW-DF2": 0.64, "r²SCAN+rVV10": 0.58, "optB88-vdW": 0.58, "RPBE": 0.67, "range": "0.09 eV, 15% of their mean size (0.06 eV without RPBE)", "signs": "agree"}, "rates": {"about": "By transition-state theory, at kT/h over the highest in free energy of the top and the two sides, with no tunnelling, diffusion or count of equivalent paths. Where two fragments meet, a constant is per site, and is to be multiplied by both coverages. The adsorbate's atoms vibrate harmonically on a rigid slab, with imaginary modes and those under 50 cm⁻¹ raised to that, which understates the entropy of what is loosely bound.", "°C": [200, 300, 400], "forward": {"rev-vdW-DF2_zero_point_change_to_the_top_eV": -0.12, "rev-vdW-DF2_prefactor_over_the_top_at_300_°C_per_s": "9.9e+12", "log10_rate_constant_per_s": {"rev-vdW-DF2": [-6.5, -3.0, -0.6], "r²SCAN+rVV10": [-6.8, -3.3, -0.8], "optB88-vdW": [-6.3, -2.9, -0.4], "RPBE": [-7.1, -3.5, -1.0], "range": [0.8, 0.6, 0.6], "range_without_RPBE": [0.5, 0.4, 0.4]}}, "backward": {"rev-vdW-DF2_zero_point_change_to_the_top_eV": -0.01, "rev-vdW-DF2_prefactor_over_the_top_at_300_°C_per_s": "5.9e+11", "log10_rate_constant_per_s": {"rev-vdW-DF2": [-1.9, 0.5, 2.2], "r²SCAN+rVV10": [-2.8, -0.2, 1.6], "optB88-vdW": [-2.4, 0.1, 1.8], "RPBE": [-2.2, 0.3, 2.0], "range": [0.9, 0.7, 0.6], "range_without_RPBE": [0.9, 0.7, 0.6]}}}, "in_rev-vdW-DF2": {"apart": {"CH3N*": "N to 1 Al and 2 Ir", "CH3*": "C to 1 Ir", "N*": "N to 2 Al and 2 Ir"}, "along_the_path": {"before": {"eV_against_the_top_on_the_structures_mesh": -1.9, "parting_C1–N5_Å": 1.48, "bonded": "N to 2 Al and 1 Ir"}, "top": {"eV_against_the_top_on_the_structures_mesh": 0.0, "parting_C1–N5_Å": 1.98, "bonded": "C to 1 Ir; N to 2 Al and 1 Ir"}, "after": {"eV_against_the_top_on_the_structures_mesh": -1.15, "parting_C1–N5_Å": 3.01, "bonded": "C to 1 Ir; N to 2 Al and 2 Ir"}}, "at_the_top": {"bonds_to_the_slab_Å": {"C1–Ir(s)": [2.29], "N5–Al(s)": [1.9, 1.9], "N5–Ir(s)": [2.11]}, "own_bonds_Å": {"C1–H2": 1.09, "C1–H3": 1.11, "C1–H4": 1.09}, "bader_charge_e": -1.38, "bader_charges_e": {"C1": -0.07, "H2": 0.05, "H3": 0.04, "H4": 0.05, "N5": -1.46}, "work_function_eV": {"clean": 5.22, "with_it": 4.81}, "d_band_centre_of_the_bonded_atoms_when_clean_eV": -1.69, "largest_move_of_a_slab_atom_Å": 0.21, "wavenumbers_cm-1": "601i 146 214 255 316 420 598 663 847 1139 1350 1361 2789 3033 3124", "structure_Å": "C1 0.00 0.00 2.07; H2 0.26 0.94 2.56; H3 0.91 -0.64 2.02; H4 -0.80 -0.56 2.56; N5 -1.27 0.90 0.86; Ir(s) 0.22 -0.16 -0.19; Al(s) -0.60 2.49 0.07; Al(s) -2.55 -0.27 0.07"}}, "run_times": ["a search for a fragment's poses with the learned potential PET-MAD (69 atoms): 111 s on 16 vCPUs (AMD EPYC).", "a search for a step's saddles with the learned potential PET-MAD (69 atoms): 972 s on 16 vCPUs (AMD EPYC).", "rev-vdW-DF2 search for a saddle and its ends in our DFT code, with the learned potential PET-MAD choosing the steps (69 atoms): 301 s on 16 vCPUs (AMD EPYC).", "rev-vdW-DF2 relaxation of a slab in our DFT code (64 atoms): 18 s on 16 vCPUs (AMD EPYC).", "rev-vdW-DF2 single point on a slab in our DFT code, with a search for lower electronic states, 3 runs (64 to 69 atoms): 18 to 583 s each on 16 vCPUs (AMD EPYC, Intel Xeon).", "r²SCAN+rVV10 single point on a slab in our DFT code, with a search for lower electronic states, 2 runs (64 to 69 atoms): 67 to 93 s each on 16 vCPUs (AMD EPYC).", "optB88-vdW single point on a slab in our DFT code, with a search for lower electronic states, 2 runs (64 to 69 atoms): 24 to 31 s each on 16 vCPUs (AMD EPYC).", "RPBE single point on a slab in our DFT code, with a search for lower electronic states, 2 runs (64 to 69 atoms): 18 to 44 s each on 16 vCPUs (AMD EPYC).", "searches for saddles and their ends with a learned potential, and not DFT (69 atoms): 28 s on one shared H100.", "rev-vdW-DF2 force constants of an adsorbate by finite differences in our DFT code (69 atoms): 547 s on 16 vCPUs (Intel Xeon)."]}